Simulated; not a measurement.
{"formula": "SrIrIn", "space_group": "C2/m", "property": "relaxed structure and formation energy", "method": {"name": "r²SCAN", "program": "dft", "known_error": "On alloys and other crystals with few anions or none in our tests, it missed measured formation enthalpies by 0.05 eV per atom and volumes by 1.5% on average. Its competing phases and elements may have used any of our builds. Put on one zero, their energies agreed within 0.13 meV per atom in nine of ten, but about one magnetic run in fifty ended in another state."}, "notes": ["A learned potential took the relaxation's first steps, and DFT finished it. No distortion of lower symmetry was looked for, except any that an order of spins or orbitals brings, so the crystal may be unstable against one.", "The values with spin–orbit coupling rest on a further run, with no atom moved. All the others leave it out.", "The hull is built from a list of measured and predicted phases of these elements, in the same method. Most of those were relaxed by a learned potential and then loosely by DFT, which in a few left the potential's cell as it was.", "In our tests the cohesive energies of 22 transition metals missed by 0.4 eV per atom on average, and a compound carries its elements' errors in proportion.", "The states at the Fermi level are averaged over about 0.1 eV.", "The formation energy is relative to fcc Sr (ferromagnetic in r²SCAN, unlike the real metal; the moments lower that metal by about 8 meV per Sr atom), fcc Ir and tetragonal In."], "caution": "Some of these results are doubtful; see the notes after them.", "values": {"formation_energy_eV_per_atom": -0.487, "energy_above_hull_meV_per_atom": 13, "cohesive_energy_eV_per_atom": 4.26, "band_gap_eV": 0.0, "states_at_fermi_level_per_eV_per_atom": 0.68, "unenhanced_sommerfeld_coefficient_mJ_per_K2_per_mol_of_atoms": 1.61, "density_g_per_cm3": 8.73, "volume_Å3_per_atom": 25.04, "magnetic_order": "none", "formation_energy_with_spin_orbit_eV_per_atom": -0.478, "band_gap_with_spin_orbit_eV": 0.0, "states_at_fermi_level_with_spin_orbit_per_eV_per_atom": 0.7, "dimensions_of_bonding": 3, "is_polar": false, "nearest_neighbours_Å": {"Ir–Ir": 2.46, "Ir–In": 2.74, "Sr–Ir": 3.21}, "neighbours": {"Sr": "5 Ir (2 at 3.21, 2 at 3.26 and 1 at 3.37 Å), 6 In (4 at 3.47 and 2 at 3.60 Å) and 4 Sr (2 at 3.84, 1 at 4.01 and 1 at 4.08 Å)", "Ir": "1 Ir at 2.46 Å, 3 In (2 at 2.74 and 1 at 2.79 Å) and 5 Sr (2 at 3.21, 2 at 3.26 and 1 at 3.37 Å)", "In": "3 Ir (2 at 2.74 and 1 at 2.79 Å), 2 In at 3.31 Å and 6 Sr (4 at 3.47 and 2 at 3.60 Å)"}, "lowest_mixture_of_other_formulas": [{"formula": "SrIn2", "space_group": "P6_3/mmc", "share_of_atoms": 0.5, "formation_energy_eV_per_atom": -0.621, "structure_is_from": "the Materials Project"}, {"formula": "SrIr2", "space_group": "P4_132", "share_of_atoms": 0.5, "formation_energy_eV_per_atom": -0.379, "structure_is_from": "our own calculations"}], "energy_above_that_mixture_meV_per_atom": 13}, "structure": {"cell": {"a": 11.387, "b": 4.446, "c": 7.675, "beta": 129.36}, "sites": [["Sr", "4i", 0.0726, 0, 0.3209], ["Ir", "4i", 0.369, 0, 0.3213], ["In", "4i", 0.3052, 0, 0.9052]], "relaxed_in": "r²SCAN", "before_relaxation": {"source": "a guess, made by putting other elements into another crystal's structure, and relaxing or resizing it with learned potentials", "space_group": "C2/m", "cell": {"a": 11.199, "b": 4.448, "c": 7.651, "beta": 128.66}, "sites": [["Sr", "4i", 0.0733, 0, 0.3235], ["Ir", "4i", 0.3676, 0, 0.3197], ["In", "4i", 0.3058, 0, 0.9077]]}}, "notes_on_the_results": {"notes": ["Learned potentials relaxed some other structures of this formula and put them higher, and DFT didn't calculate them, so one may still be lower. The nearest is in space group Pnma, and is estimated to lie about 40 meV per atom higher.", "The relaxed crystal is itself among the listed phases, one built by analogy with a form of SrHgIn.", "No lower state came from starting with parallel or opposed spins."]}, "run_times": {"relaxation_and_ground_state": ["The learned potential PET-MAD, first guess at the structure, which DFT may not use (6 atoms): 13 s on 4 vCPUs (Intel Xeon).", "r²SCAN single point, 10 runs (6 atoms): from 9 s (240 k-points, light settings) to 24 s (672 k-points) on 4 vCPUs (AMD EPYC), summing to 2.4 min.", "r²SCAN single point, 4 runs (12 atoms, spin-polarised, light settings): from 7 s (120 k-points) to 11 s (128 k-points) on 16 vCPUs (AMD EPYC), summing to 39 s.", "r²SCAN relaxation (6 atoms, 288 k-points, 6 steps): 12 s on 16 vCPUs (AMD EPYC).", "r²SCAN single point with band energies (6 atoms, 300 k-points, bands at 404 k-points): 12 s on 16 vCPUs (AMD EPYC).", "r²SCAN single point with density of states (6 atoms, 144 k-points, 1,152-point k-mesh for the density of states): 10 s on 16 vCPUs (AMD EPYC).", "r²SCAN+SOC single point with density of states (6 atoms, 144 k-points, 1,152-point k-mesh for the density of states): 26 s on 16 vCPUs (AMD EPYC).", "Together these used 37 vCPU-minutes."]}}